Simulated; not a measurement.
{"formula": "AgBSe2", "space_group": "C2/c", "property": "effective masses", "method": {"name": "r²SCAN without spin–orbit coupling or phonons, as the bare bands' conductivity masses, averaged over each edge's carriers at 300 K", "program": "The DFT code and BoltzTraP2 26.3.1", "known_error": "In our tests against HSE06 with spin–orbit coupling, r²SCAN's mean masses were 8% off for the electrons of 12 semiconductors and 13% off for the holes of nine, which were mostly too light."}, "notes": ["A carrier's mass is the harmonic mean over directions.", "The distance to the next band is the least at one k-point, among the states within 0.1 eV of the edge.", "Coordinates of k are in the reciprocal axes of the conventional cell.", "The remaining notes are on the crystal's structure and ground state.", "r²SCAN puts Cu's and Ag's filled d levels too high, so such a compound's gap is typically 0.6 to 1.1 eV too narrow, and can close."], "caution": "The crystal's structure or ground state is in some doubt; see the notes after the results.", "values": {"electron_mass_mₑ": 0.47, "electron_masses_by_direction_mₑ": {"at 7° from c": 0.28, "at 7° from the normal to the bc plane": 0.67, "along b": 0.75}, "electron_density_of_states_mass_mₑ": 0.83, "effective_density_of_conduction_states_at_300_K_per_cm3": 1.9e+19, "conduction_bottom_at": "near k = (0.11, 0, −0.51)", "distance_to_the_next_conduction_band_eV": 0.0, "hole_mass_mₑ": 1.2, "hole_masses_by_direction_mₑ": {"at 10° from c": 0.84, "along b": 1.1, "at 10° from the normal to the bc plane": 2.2}, "hole_density_of_states_mass_mₑ": 1.9, "effective_density_of_valence_states_at_300_K_per_cm3": 6.4e+19, "valence_top_at": "near k = (0.06, 1, 0.03)", "distance_to_the_next_valence_band_eV": 1.04}, "structure": {"cell": {"a": 7.911, "b": 8.228, "c": 5.551, "beta": 122.29}, "sites": [["Ag", "4e", 0, 0.0558, 0.25], ["B", "4e", 0, 0.5088, 0.25], ["Se", "8f", 0.1677, 0.3724, 0.1419]], "relaxed_in": "r²SCAN", "starting_structure": "a calculated one from the Alexandria database"}, "ground_state": {"method": "r²SCAN", "program": "dft", "energy_above_hull_meV_per_atom": 85, "magnetic_order": "none"}, "notes_on_the_results": {"notes": ["The remaining notes are on the crystal's structure and ground state.", "Another structure of this formula, one built by analogy with a form of CuBSe₂, in space group I-42d, lies 32 meV per atom below the crystal."]}, "run_times": {"this_property": ["r²SCAN single point with band energies, 2 runs (8 atoms, 60 k-points): 8 s (bands at 2 k-points) and 22 s (bands at 109 k-points) on 4 vCPUs (Intel Xeon).", "r²SCAN single point with band energies, 4 runs (8 atoms, 60 k-points): from 5 s (bands at 320 k-points) to 10 s (bands at 289 k-points) on 16 vCPUs, summing to 31 s.", "BoltzTraP2, band interpolation and Boltzmann transport (8 atoms, 4 bands, 610 irreducible k-points): 6 s on 4 vCPUs (AMD EPYC).", "Together these used 11 vCPU-minutes."]}}